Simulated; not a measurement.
{"formula": "BiSnMoO6", "space_group": "P4_2nm", "property": "magnetic ground state among collinear orders", "method": {"name": "r²SCAN+U (U = 2.7 eV on Mo)", "program": "dft", "known_error": "On oxides and halides with a U in our tests, it told rightly whether a magnet has a net moment or is an antiferromagnet in 158 of 184, missed measured ordered moments by 0.3 μB on average, and gave an order to 10 of 11 that really have none."}, "notes": ["The moments are spins alone, and a site's is that within a sphere whose radius is about 0.4 of its atom's shortest bond. That holds only a third to three quarters of a 4d or 5d ion's spin.", "A label such as O3 counts that element's sites, in the structure's order.", "The values with spin–orbit coupling rest on a further run, with no atom moved and the spins started along c. All the others leave it out.", "The gap in r²SCAN+U may be too narrow, but a U on Mo or W can also open a gap in a crystal that is really a metal.", "A U can give moments to a compound with one d electron that really has none, as it does the metal SrVO₃, and VO₂, whose ions really pair."], "caution": "Some of these results are doubtful; see the notes after them.", "structure": {"cell": {"a": 4.886, "c": 9.948}, "sites": [["Bi", "2a", 0, 0, 0], ["Sn", "2a", 0, 0, 0.3417], ["Mo", "2a", 0, 0, 0.671], ["O", "4c", 0.1737, 0.1737, 0.5136], ["O", "4c", 0.2048, 0.2048, 0.8279], ["O", "4c", 0.2288, 0.2288, 0.1981]], "relaxed_in": "r²SCAN+U (U = 2.7 eV on Mo)", "starting_structure": "a calculated one from the Alexandria database"}, "values": {"magnetic_order": "ferromagnetic", "kind_of_order_is_decided_in_this_method": true, "net_moment_μB_per_formula_unit": 1.0, "magnetisation_T": 0.098, "site_moments_μB": {"Mo": 0.54, "O3": -0.04}, "with_spin_orbit": {"sizes_of_spin_moments_μB": {"Mo": 0.54}, "net_spin_moment_μB_per_formula_unit": 0.99}, "without_it_on_the_same_k_points": {"sizes_of_spin_moments_μB": {"Mo": 0.54}, "net_spin_moment_μB_per_formula_unit": 1.0}, "list_of_orders": [{"order": "parallel spins", "energy_meV_per_magnetic_atom": 0}, {"order": "spins opposed in all of the Mo–Mo pairs at 4.89 Å and half at 6.06 Å", "energy_meV_per_magnetic_atom": 1.8}, {"order": "spins opposed in none of the Mo–Mo pairs at 4.89 Å and half at 6.06 Å", "energy_meV_per_magnetic_atom": 2.9}, {"order": "spins opposed in half of the Mo–Mo pairs at 4.89 Å and half at 6.06 Å", "energy_meV_per_magnetic_atom": 3.5}]}, "ground_state": {"method": "r²SCAN+U", "program": "dft", "energy_above_hull_meV_per_atom": 120}, "notes_on_the_results": {"notes": ["By their coarse meshes of k-points, the list's energies can be several meV off.", "This is the lowest state found from eight collinear starts. The list's distances and energies, per Mo, are from rougher runs with fewer k-points, on the structure relaxed from parallel spins. With the full k-points, and relaxed only where that promised a gain, the best other state of short period lies 5.1 meV per Mo higher. An order that turns over less often, as with two layers up and two down, lies closer to parallel spins, at +1.8 meV per Mo with the full k-points, but isn't counted as the best other state. The list leaves out further states, from +6.0 up.", "The electrons with a U may settle in several states, and this is the lowest that a search found in this cell."]}}